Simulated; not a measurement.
{"formula": "ScCoSi", "space_group": "Pnma", "property": "surface energy and work function", "of": {"face": "(0 0 1)", "termination": "Sc, with Si at 0.58 Å beneath it as cut"}, "method": {"name": "r²SCAN on a slab", "program": "dft", "known_error": "In our r²SCAN tests on four faces of Fe and Ni, work functions were 0.25 to 1.0 eV too low, and Fe's mean surface energy matched measurement; other magnets' are untested."}, "notes": ["Those differ slightly, which adds to the error of any difference between the runs, and can by itself fail a check.", "The slab was started in the crystal's magnetic order, and no other was tried at the face.", "The surface stress is rough: in our test on one face of a metal, it went from 0.8 to 1.9 N/m with the mesh and the thickness.", "The moments are sizes, for each element's outermost atoms, however deep those lie. Each is within a sphere whose radius is about 0.4 of its atom's shortest bond, so a change in that bond at the face changes the value by that alone.", "The cut breaks 23.4 Sc–Co (2.68 to 2.75 Å), 23.4 Sc–Si (2.75 to 3.08 Å), 7.8 Co–Si (2.43 Å) and 7.8 Sc–Sc (3.31 Å) bonds per nm², for the two new faces together.", "The slab is bare and stoichiometric. A learned potential (PET-OMat) chose its cut and starting positions, from which r²SCAN relaxed it. A reconstruction may have been missed, and no other thickness was tried."], "caution": "The crystal's structure or ground state is in some doubt; see the notes after the results.", "structure": {"cell": {"a": 6.445, "b": 3.979, "c": 6.789}, "sites": [["Sc", "4c", 0.0106, 0.25, 0.1958], ["Co", "4c", 0.3491, 0.25, 0.9408], ["Si", "4c", 0.2048, 0.25, 0.6105]], "relaxed_in": "r²SCAN", "starting_structure": "a calculated one from the Materials Project", "slab": {"atoms": 48, "thickness_A": 13.6, "surface_cell": {"a": 6.44, "b": 7.96, "gamma": 90.2}}}, "values": {"surface_energy_J_per_m2": 2.14, "work_function_eV": 2.84, "tensile_surface_stress_averaged_over_directions_N_per_m": 0.9, "outer_atoms_move_out_from_slab_middle_A": {"Sc": -0.18}, "moment_within_spheres_of_topmost_atoms_μB": {"Co": 1.05}, "their_moment_within_spheres_in_the_crystal_μB": {"Co": 0.59}}, "ground_state": {"method": "r²SCAN", "program": "dft", "energy_above_hull_meV_per_atom": 0, "magnetic_order": "antiferromagnetic"}, "notes_on_the_results": {"notes": ["The remaining notes are on the crystal's structure and ground state.", "DFT often gives a metal weak moments that the real one lacks, so this one's may not be real."]}, "run_times": {"this_property": ["The learned potential PET-OMat, first guess at the structure, which DFT may not use (24 atoms): 9 s on 4 vCPUs (Intel Xeon).", "The learned potential PET-OMat, screening and relaxations of candidate slabs, 4 runs: from 76 s (at most 131 atoms, 2 faces) to 3.9 min (at most 96 atoms, 11 faces) on 16 vCPUs (AMD EPYC), summing to 9.0 min.", "r²SCAN relaxation in a fixed cell (72 atoms, 20 k-points, spin-polarised, cell with vacuum, 5 steps): 2.5 min on 16 vCPUs (AMD EPYC).", "r²SCAN single point (72 atoms, 42 k-points, spin-polarised, cell with vacuum): 23 min on 32 vCPUs (Intel Xeon).", "r²SCAN single point (24 atoms, 588 k-points, spin-polarised): 3.0 min on 16 vCPUs (Intel Xeon).", "r²SCAN relaxation in a fixed cell, 2 runs (48 atoms, 30 k-points, spin-polarised, cell with vacuum, 5 steps): 2.8 to 3.1 min each on 16 vCPUs (AMD EPYC).", "r²SCAN single point, 4 runs (spin-polarised): from 1.7 min (24 atoms, 616 k-points) to 5.4 min (48 atoms, 56 k-points, cell with vacuum) on 16 vCPUs (AMD EPYC), summing to 14 min.", "Together these used 21 vCPU-hours.", "These runs were for 3 cuts of its faces together."]}}